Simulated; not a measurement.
{"step": "CH3C(O)CC(CH3)O* → CH3C(O)CC(CH2)O* + H*", "face": "Mo(110)", "about": "Part of a network of reactions for the thermal atomic layer deposition of Mo on itself. The slab was cut from the crystal at rev-vdW-DF2's lattice (a = 3.149 Å), and is 6.7 Å thick, with its lowest 50% of atoms held. In rev-vdW-DF2's tests of this slab with Cl, CO and an adatom, a finer k-mesh than the energies' moved an energy of adsorption by up to 0.03 eV (1.5%), a wider cell (where the site was the same) by 0.02 eV (0.8%), and more held layers by 0.02 eV (0.9%), where the percentages are of those energies' mean size. ", "method": "Plane-wave PAW DFT in our DFT code. rev-vdW-DF2 made the structures and vibrations, from starts that learned potentials proposed, and r²SCAN+rVV10, optB88-vdW and RPBE are single points on those structures. optB88-vdW is close kin to rev-vdW-DF2, so their agreement shows little, and RPBE has no dispersion, so it binds large fragments too weakly. A star marks what is adsorbed. Each fragment is alone in its cell on a clean face, where a film that grows is crowded and rough. Energies are electronic, with no zero-point energy unless they say so. The slab is Mo64, with its lowest 32 atoms held, in a cell of 1.12 nm² by 25 Å, with a dipole correction. Its k-mesh is 2×2 shifted for structures and 3×3 for energies, which are extrapolated from a Gaussian smearing of 0.2 eV. Each energy had a search for lower electronic states. rev-vdW-DF2's also tested for a magnet, and the other methods have spin only where it found one. Wavenumbers are with the slab held still, so by the reduced mass the stretch of a bond to one of its atoms is too low, by up to about half where that atom is much the lighter. Reactants and products are each at their lowest found, and apart, from runs that aren't among those timed here. Atoms count as bonded within 1.22 times the sum of their covalent radii plus 0.1 Å, and hollows of different stacking aren't told apart.", "search": "The learned potential PET-MAD began 18 scans and 40 guesses with the bonds half made, and refined the lowest, which it also tried at 24 other places. Another learned potential climbed from 32 copies of the lowest tops. DFT tried 4 of the lowest paths, and a lower one may exist. Moves between sites and conformers are taken to be faster than the step. One calculator jumped between all these structures, which is the likely cause of any warning on its trajectory's energy.", "known_errors": ["Against 15 barriers of small molecules on Ru, Rh, Ir and NiAl, derived from measurements (three are those of functionals that match molecular beams, one of them RPBE), the mean absolute error was 0.41 eV (46% of the mean size) in rev-vdW-DF2, 0.50 (55%) in r²SCAN+rVV10, 0.35 (39%) in optB88-vdW and 0.16 (18%) in RPBE. On average rev-vdW-DF2 put the 7 from the gas 0.56 eV (77%) too low, the 5 splittings on the surface 0.29 eV (31%) too low and the 3 recombinations 0.28 eV (22%) too high. In rev-vdW-DF2, 29 differences between them of over 0.2 eV (0.87 on average) were 58% off, and 86% had the right sign. So rev-vdW-DF2 missed our pass mark (0.2 eV and 25%, with differences under 50% off and 85% right in sign). RPBE met it. Trends between faces are barely tested. No measured case had a halogen, a precursor or a large ligand, or was on Mo or a silicide.", "A random 162 steps were searched again on PET-MAD alone, about three times as hard and from another seed. In rev-vdW-DF2 its top was over 0.1 eV lower (about 14% of a typical barrier) in 24, and that much higher in 11. Only 10 of the lower ones were converged saddles that lead to the products, and those were at most 0.5 eV lower.", "As a test of the program alone, VASP made r²SCAN+rVV10 single points on the same structures for 1099 steps of smaller fragments without spin. Its barriers differed from our DFT code's by a mean 0.004 eV (0.6% of their mean size), and by at most 0.03."], "outcome": "The top is a saddle that was converged on DFT's forces, with a negative curvature along its mode. DFT relaxations from its two sides gave the structures before and after it. Those could stop at 0.05 eV/Å, so either may be a shelf and no true minimum.", "top_above_the_reactants_eV": {"rev-vdW-DF2": 0.65, "r²SCAN+rVV10": 0.61, "optB88-vdW": 0.73, "RPBE": 0.84, "range": "0.23 eV, 33% of their mean size (0.12 eV without RPBE)"}, "reaction_energy_eV": {"rev-vdW-DF2": -0.19, "r²SCAN+rVV10": -0.31, "optB88-vdW": -0.15, "RPBE": 0.01, "range": "0.32 eV, 194% of their mean size (0.16 eV without RPBE)", "signs": "too near zero to tell"}, "rates": {"about": "By transition-state theory, at kT/h over the highest in free energy of the top and the two sides, with no tunnelling, diffusion or count of equivalent paths. Where two fragments meet, a constant is per site, and is to be multiplied by both coverages. The adsorbate's atoms vibrate harmonically on a rigid slab, with imaginary modes and those under 50 cm⁻¹ raised to that, which understates the entropy of what is loosely bound.", "°C": [200, 300, 400], "forward": {"rev-vdW-DF2_zero_point_change_to_the_top_eV": -0.14, "rev-vdW-DF2_prefactor_over_the_top_at_300_°C_per_s": "1.5e+12", "log10_rate_constant_per_s": {"rev-vdW-DF2": [6.6, 7.6, 8.3], "r²SCAN+rVV10": [7.1, 8.0, 8.6], "optB88-vdW": [5.9, 7.0, 7.8], "RPBE": [4.6, 6.0, 6.9], "range": [2.5, 2.0, 1.7], "range_without_RPBE": [1.2, 1.0, 0.8]}}, "backward": {"rev-vdW-DF2_zero_point_change_to_the_top_eV": -0.01, "rev-vdW-DF2_prefactor_over_the_top_at_300_°C_per_s": "7.7e+12", "log10_rate_constant_per_s": {"rev-vdW-DF2": [3.9, 5.5, 6.7], "r²SCAN+rVV10": [3.1, 4.8, 6.1], "optB88-vdW": [3.6, 5.2, 6.4], "RPBE": [4.1, 5.6, 6.8], "range": [1.0, 0.8, 0.7], "range_without_RPBE": [0.8, 0.7, 0.6]}}}, "in_rev-vdW-DF2": {"apart": {"CH3C(O)CC(CH3)O*": "C to 1 Mo (×2); O to 2 Mo (×2); C to 2 Mo", "CH3C(O)CC(CH2)O*": "C to 1 Mo (×2); C to 2 Mo (×2); O to 2 Mo (×2)", "H*": "H to 3 Mo"}, "along_the_path": {"before": {"eV_against_the_top_on_the_structures_mesh": -0.63, "parting_C9–H10_Å": 1.1, "bonded": "C to 2 Mo (×3); O to 2 Mo; O to 3 Mo"}, "top": {"eV_against_the_top_on_the_structures_mesh": 0.0, "parting_C9–H10_Å": 1.45, "bonded": "C to 1 Mo (×2); O to 2 Mo (×2); C to 2 Mo (×2); H to 1 Mo"}, "after": {"eV_against_the_top_on_the_structures_mesh": -0.79, "parting_C9–H10_Å": 2.58, "bonded": "C to 1 Mo (×2); O to 2 Mo (×2); C to 2 Mo (×2); H to 3 Mo"}}, "at_the_top": {"bonds_to_the_slab_Å": {"C5–Mo(s)": [2.45], "O6–Mo(s)": [2.14, 2.19], "C7–Mo(s)": [2.16, 2.26], "C8–Mo(s)": [2.43, 2.54], "C9–Mo(s)": [2.42], "H10–Mo(s)": [1.84], "O13–Mo(s)": [2.12, 2.18]}, "own_bonds_Å": {"C1–C5": 1.5, "C5–O6": 1.4, "C5–C7": 1.4, "C7–C8": 1.45, "C8–C9": 1.44, "C8–O13": 1.41}, "bader_charge_e": -1.94, "bader_charges_e": {"C1": 0.04, "C5": 0.38, "O6": -1.1, "C7": -0.43, "C8": 0.31, "C9": -0.11, "O13": -1.07}, "work_function_eV": {"clean": 4.84, "with_it": 4.21}, "d_band_centre_of_the_bonded_atoms_when_clean_eV": -0.21, "largest_move_of_a_slab_atom_Å": 0.18, "wavenumbers_cm-1": "942i 100 104 160 166 202 243 273 287 317 368 403 437 460 483 529 567 616 765 837 876 948 993 1027 1060 1114 1123 1274 1350 1386 1412 1422 1484 1666 2924 2983 2996 3036 3087", "structure_Å": "C1 0.00 0.00 3.37; H2 -0.52 -0.41 4.25; H3 0.95 -0.54 3.24; H4 0.22 1.06 3.56; C5 -0.88 -0.16 2.16; O6 -1.00 -1.49 1.73; C7 -1.87 0.70 1.71; C8 -2.21 2.10 1.95; C9 -1.59 3.27 2.52; H10 -1.56 4.44 1.66; H11 -0.58 3.15 2.92; H12 -2.26 3.83 3.18; O13 -3.58 2.23 1.67; Mo(s) -0.44 0.84 -0.03; Mo(s) -2.42 -1.75 0.08; Mo(s) 0.36 -1.82 0.11; Mo(s) -3.31 0.73 0.11; Mo(s) -1.35 3.46 0.12; Mo(s) -4.28 3.41 0.06"}}, "run_times": ["a search for a fragment's poses with the learned potential PET-MAD (77 atoms): 425 s on 16 vCPUs (AMD EPYC).", "a search for a step's saddles with the learned potential PET-MAD (77 atoms): 621 s on 16 vCPUs (AMD EPYC).", "rev-vdW-DF2 search for a saddle and its ends in our DFT code, with the learned potential PET-MAD choosing the steps, 2 runs (77 atoms): 599 to 923 s each on 16 vCPUs (AMD EPYC).", "rev-vdW-DF2 relaxation of a slab in our DFT code (64 atoms): 29 s on 16 vCPUs (AMD EPYC).", "rev-vdW-DF2 single point on a slab in our DFT code, with a search for lower electronic states, 3 runs (64 to 77 atoms): 20 to 477 s each on 16 vCPUs (AMD EPYC).", "r²SCAN+rVV10 single point on a slab in our DFT code, with a search for lower electronic states, 2 runs (64 to 77 atoms): 166 to 227 s each on 16 vCPUs (AMD EPYC).", "optB88-vdW single point on a slab in our DFT code, with a search for lower electronic states, 2 runs (64 to 77 atoms): 41 to 94 s each on 16 vCPUs (AMD EPYC).", "RPBE single point on a slab in our DFT code, with a search for lower electronic states, 2 runs (64 to 77 atoms): 45 to 66 s each on 16 vCPUs (AMD EPYC).", "searches for saddles and their ends with a learned potential, and not DFT (77 atoms): 9 s on one shared H100.", "rev-vdW-DF2 force constants of an adsorbate by finite differences in our DFT code, 3 runs (77 atoms): 461 to 592 s each on 16 vCPUs (AMD EPYC)."]}